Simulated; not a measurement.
{"formula": "Y2AuO4", "space_group": "I4/mmm", "property": "Mössbauer parameters", "of": {"nucleus": "197Au"}, "method": {"name": "r²SCAN", "program": "dft", "known_error": "Those of linear gold(I) were 11 to 38% too small, and those of square-planar gold(III) up to 1.9 mm/s off, most of all where the measured one is near zero."}, "notes": ["Spin–orbit coupling is left out, which can move the gradients at and beside Au. In our tests it moved some heavy elements' by next to nothing, and Bi's in Bi₂Se₃ by over half."], "structure": {"cell": {"a": 4.054, "c": 11.536}, "sites": [["Y", "4e", 0, 0, 0.3428], ["Au", "2a", 0, 0, 0], ["O", "4c", 0, 0.5, 0], ["O", "4d", 0, 0.5, 0.25]], "relaxed_in": "r²SCAN", "starting_structure": "a guess, made by putting other elements into a known structure and scaling its cell"}, "values": {"sites": {"Au": {"isomer_shift_mm_per_s": null, "quadrupole_splitting_mm_per_s": 4.43, "Vzz_1e21_V_per_m2": 41.8, "asymmetry": 0, "Vzz_axis": "along c"}}}, "ground_state": {"method": "r²SCAN", "program": "dft", "energy_above_hull_meV_per_atom": 234, "magnetic_order": "none"}, "notes_on_the_results": {"notes": ["The parameters are for atoms at rest. Velocities are for the γ ray of 77.3 keV. The splitting has the sign of eQVzz, for the ground level's tabulated quadrupole moment Q of +547 mb (Stone, IAEA, INDC(NDS)-0833, 2021).", "At Au the isomer shift comes out as +0.32 mm/s.", "By Löwdin's projections in the DFT code, Au's d orbitals hold 9.26 electrons, and dxy + dx²−y² − (dxz + dyz)/2 − dz² is −0.34, with z along the axis of Vzz. These counts move charge from anions to cations, so they compare only between sites with like neighbours, and to about 0.03 electron. A positive imbalance makes Vzz more positive, but uneven p orbitals, which aren't counted, often outweigh it.", "The isomer shift is against a source in Pt, from the density at the nucleus by a straight line that is fitted to the measured shifts of 12 sites. It misses those by nearly a fifth of their range, so the shift isn't given as a value."]}, "run_times": {"this_property": ["r²SCAN single point with electric field gradients (7 atoms, 4,000 k-points): 49 s on 4 vCPUs (Intel Xeon).", "r²SCAN single point with electric field gradients on a coarser k-mesh as a check (7 atoms, 1,944 k-points): 23 s on 4 vCPUs (Intel Xeon).", "r²SCAN single point (7 atoms, 864 k-points): 17 s on 4 vCPUs (AMD EPYC).", "Together these used 5.9 vCPU-minutes."]}}